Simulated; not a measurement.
{"formula": "TlAgCu2F8", "space_group": "I422", "property": "altermagnetism and spin splitting", "method": {"name": "r²SCAN+U (U = 3 eV on Cu)", "program": "dft", "known_error": "Its classing of a given order agreed with a second analysis for all 137 antiferromagnets in our tests, so it is as sure as the calculated order and structure."}, "notes": ["These values belong to the calculated collinear order, which may well not be the real one, and another order would have others.", "The values leave out spin–orbit coupling.", "The remaining notes are on the crystal's structure and ground state.", "In our tests on five chlorides and bromides, the gap in r²SCAN with a U was up to 1.5 eV too narrow. We have tested no fluoride, whose gap may be several eV too narrow.", "With spin–orbit coupling a gap in r²SCAN+U is usually too narrow, so it needn't be nearer the real one than the gap without.", "r²SCAN+U can choose the wrong magnetic order, or give one to a crystal that really has none.", "Where Cu is beyond divalent, the gap and the moments can be false: r²SCAN with a U gave both to LaCuO₃, whose films are paramagnetic metals (Wang et al., arXiv:2504.07369, 2025)."], "caution": "The crystal's structure or ground state is in some doubt; see the notes after the results.", "values": {"is_altermagnet": false, "largest_spin_moment_within_a_sphere_μB": 0.78, "best_other_order_less_best_altermagnet_meV_per_magnetic_atom": -1.1}, "structure": {"cell": {"a": 5.468, "c": 10.247}, "sites": [["Tl", "2a", 0, 0, 0], ["Ag", "2b", 0, 0, 0.5], ["Cu", "4d", 0, 0.5, 0.25], ["F", "16k", 0.1617, 0.3054, 0.1231]], "relaxed_in": "r²SCAN+U (U = 3 eV on Cu)", "starting_structure": "a calculated one, made by putting other elements into a structure from the Materials Project or the Crystallography Open Database and relaxing it with the learned potential PET-OMat"}, "ground_state": {"method": "r²SCAN+U", "program": "dft", "energy_above_hull_meV_per_atom": 5, "magnetic_order": "antiferromagnetic", "kind_of_order_is_decided_in_this_method": false}, "notes_on_the_results": {"notes": ["In the calculated order, spins are parallel out to 3.87 Å, and opposed in all of the Cu–Cu pairs at 5.12 Å and in none at 5.47 Å. The real crystal's pattern can be another.", "It isn't an altermagnet, since a translation takes one spin's atoms to the other's, which makes the two spins' bands the same at every k-point. Of the orders that were searched, the best altermagnet lies 1.1 meV per Cu higher. That compares the best order of each sort on the structure and k-points of the search's rougher runs, and so leaves out what each gains by relaxing.", "The remaining notes are on the crystal's structure and ground state.", "The magnetic order is undecided, since the lowest states are too close to rank with confidence."]}}